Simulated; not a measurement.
{"material": "ScAu on 3C-SiC(001)", "family": "contacts to silicon carbide", "design": {"semiconductor": "3C-SiC", "face": "(001)", "contact": "ScAu"}, "name": "ScAu on 3C-SiC(001)", "semiconductor": "3C-SiC", "semiconductor_face": "(001)", "contact": "ScAu", "contact_structure": "relaxed from COD 1510291", "contact_space_group": "Pm-3m", "spin": "none, so any magnetic order is left out", "terminating_element": null, "segregated_element": null, "method": "Periodic cells of alternating semiconductor and contact, each with two interfaces and its own orientation of the contact, which takes the strain. The learned potential PET-MAD chose each cell's endings and arrangement. Our DFT code then relaxed all but the semiconductor's middle in r²SCAN (PAW, 480 eV). A barrier joins r²SCAN's Fermi level to the bulk's HSE06 band edges through the electrostatic potential in that middle, with spin–orbit coupling in the valence edge. It and the interface energy are means of the cell's two interfaces. The interface energy is against the bulk semiconductor and the strained contact, whose strain energy is the learned potential's, at the chemical potentials given, which are in the middle of any range that is left free, and against the pure element for any added atoms. That with no reservoir has each cell at the potentials that favour it least, of those that the two crystals allow. A relaxation has settled once its forces are under 0.12 eV/Å and the next step promises under 0.03 eV, or once they are under 0.35 eV/Å and two steps have gained under 0.03 eV.", "check_against_measurements": {"summary": "This method failed its comparison with measurements on such contacts. Against 8 published barriers of cleanly laid or reacted contacts on bare 6H-SiC, it was 0.39 eV off (root mean square), and 0.18 eV too high on average. Seven more, on oxygen-covered 3C-SiC, were 0.71 eV too low. Over all 15, the difference between two contacts was 0.51 eV off, which is worse than the 0.41 eV of predicting none, and had the right sign in only 12 of 23 pairs that differ by 0.2 eV or more. Most compounds, and interface energies, are unchecked. The calculated gaps are 0.11 to 0.14 eV under the measured ones in Hara's thesis (Kyoto University). So these values are this method's, and aren't known to be a real contact's.", "properties": {}}, "notes": ["with one cell, the barrier is that of the arrangement found, and another search could give a different one", "every interface is clean and at 0 K; the search lets the outer 3 to 4 Å of each crystal mix, which for a reactive metal can take up most or all of the contact, as that may be only 11 Å thick", "the search is short and can miss the lowest arrangement, and the barriers have no image lowering or band bending", "the k-mesh is shifted to leave out the zone's centre, so states at a band's very edge aren't sampled; a negative barrier means that the Fermi level lies in the band, and its size is rough", "VASP supplied the band edges' small steps from the k-mesh to the true extrema, and the spin–orbit shift"], "electron_barrier_eV": 0.12, "hole_barrier_eV": 2.1, "hse06_band_gap_eV": 2.22, "interface_energy_J_per_m2": 1.56, "interface_energy_with_no_reservoir_J_per_m2": 2.22, "values_are": "means over the cells", "cells_without_a_result": 0, "barrier_standard_error_eV": 0.27, "barrier_standard_error_is": "from the 0.27 eV by which such a contact's cells usually scatter", "chemical_potentials_against_the_elements_eV": {"Si": -0.36, "C": -0.36, "Sc": -0.88, "Au": -0.88}, "cells": [{"contact_face": "(100)", "contact_strains_percent": [1.7, 1.7], "area_angstrom2": 47.4, "formula": "C51Au16Sc20Si52", "electron_barrier_eV": 0.12, "hole_barrier_eV": 2.1, "interface_energy_J_per_m2": 1.56, "k_mesh": [4, 4, 1], "largest_force_eV_per_angstrom": 0.065, "relaxation_settled": true, "thickest_mixed_layer_angstrom": 0.0, "contact_atoms": 36, "contact_atoms_over_3.6_angstrom_from_the_semiconductors": 26, "structure_from_the_learned_potential": {"lattice_angstrom": [[3.079, 6.157, 0.0], [-6.157, 3.079, 0.0], [3.113, 1.487, 38.209]], "species": ["Au", "Au", "Au", "Au", "Sc", "Sc", "Sc", "Sc", "Si", "C", "C", "C", "Si", "Si", "Si", "Si", "Si", "C", "C", "C", "C", "C", "Si", "Si", "Si", "Si", "Si", "C", "C", "C", "C", "C", "Si", "Si", "Si", "Si", "Si", "C", "C", "C", "C", "C", "Si", "Si", "Si", "Si", "Si", "C", "C", "C", "C", "C", "Si", "Si", "Si", "Si", "Si", "C", "C", "C", "C", "C", "Si", "Si", "Si", "Si", "Si", "C", "C", "C", "C", "C", "Si", "Si", "Si", "Si", "Si", "C", "C", "C", "C", "C", "Si", "Si", "Si", "Si", "Si", "C", "C", "C", "C", "C", "Si", "Si", "Si", "Si", "Si", "C", "C", "C", "C", "C", "Si", "Si", "Si", "Si", "Si", "C", "C", "C", "Si", "Sc", "Sc", "Sc", "Sc", "Au", "Au", "Au", "Au", "Sc", "Sc", "Sc", "Sc", "Au", "Au", "Au", "Au", "Sc", "Sc", "Sc", "Sc", "Au", "Au", "Au", "Au", "Sc", "Sc", "Sc", "Sc"], "cartesian_positions_angstrom": [[-1.617, 7.886, -12.832], [0.244, 3.088, -12.804], [-3.325, 4.318, -12.435], [1.519, 5.898, -12.17], [-3.212, 6.641, -10.961], [-0.961, 4.487, -10.672], [-3.051, 1.711, -10.574], [0.486, 1.335, -10.629], [1.597, 5.474, -9.654], [-1.614, 6.303, -9.406], [-1.574, 2.86, -9.327], [1.457, 3.382, -9.31], [-3.087, 6.222, -8.232], [-0.065, 3.095, -8.194], [-0.19, 6.141, -8.181], [-3.06, 3.07, -8.144], [-5.849, 3.049, -8.141], [-3.086, 4.654, -7.132], [0.03, 1.542, -7.108], [-0.01, 7.674, -7.072], [-0.057, 4.617, -7.071], [-3.04, 7.695, -7.056], [-1.527, 1.522, -6.009], [1.531, 4.637, -6.008], [-4.607, 4.634, -5.992], [-1.562, 4.623, -5.978], [-1.526, 7.686, -5.95], [-4.611, 3.09, -4.904], [1.541, 3.093, -4.916], [1.54, 6.158, -4.91], [-1.545, 3.069, -4.917], [-1.545, 6.15, -4.885], [0.0, 6.157, -3.81], [-3.079, 3.079, -3.81], [-3.079, 6.157, -3.81], [0.0, 0.0, -3.81], [0.0, 3.079, -3.81], [-3.079, 1.539, -2.721], [-3.079, 4.618, -2.721], [-3.079, 7.696, -2.721], [0.0, 1.539, -2.721], [0.0, 4.618, -2.721], [1.539, 4.618, -1.633], [-1.539, 1.539, -1.633], [-1.539, 4.618, -1.633], [-1.539, 7.696, -1.633], [-4.618, 4.618, -1.633], [1.539, 6.157, -0.544], [-1.539, 3.079, -0.544], [-1.539, 6.157, -0.544], [-4.618, 3.079, -0.544], [1.539, 3.079, -0.544], [-3.079, 6.157, 0.544], [0.0, 0.0, 0.544], [0.0, 3.079, 0.544], [0.0, 6.157, 0.544], [-3.079, 3.079, 0.544], [-3.079, 7.696, 1.633], [0.0, 1.539, 1.633], [0.0, 4.618, 1.633], [-3.079, 1.539, 1.633], [-3.079, 4.618, 1.633], [-1.539, 4.618, 2.721], [-1.539, 7.696, 2.721], [-4.618, 4.618, 2.721], [1.539, 4.618, 2.721], [-1.539, 1.539, 2.721], [-1.539, 6.157, 3.81], [-4.618, 3.079, 3.81], [1.539, 3.079, 3.81], [1.539, 6.157, 3.81], [-1.539, 3.079, 3.81], [0.001, 3.076, 4.896], [0.0, 6.155, 4.896], [-3.079, 3.077, 4.897], [-3.078, 6.154, 4.898], [0.001, -0.002, 4.897], [-3.078, 7.693, 5.988], [-3.076, 1.538, 5.989], [-0.004, 4.615, 5.989], [0.004, 1.538, 5.991], [-3.082, 4.615, 5.995], [1.537, 4.606, 7.069], [-1.534, 1.54, 7.072], [-1.536, 7.695, 7.074], [-1.542, 4.617, 7.078], [-4.619, 4.611, 7.087], [1.551, 6.146, 8.146], [-1.548, 6.162, 8.171], [-1.538, 3.077, 8.177], [1.525, 3.075, 8.184], [-4.606, 3.066, 8.186], [0.017, 6.164, 9.214], [-3.082, 9.205, 9.246], [-3.093, 6.164, 9.258], [-0.018, 3.066, 9.276], [-3.059, 3.085, 9.276], [0.004, 4.652, 10.321], [0.005, 1.478, 10.338], [0.027, 7.681, 10.338], [-3.076, 4.643, 10.373], [-3.111, 7.684, 10.4], [-1.51, 4.924, 11.407], [-1.527, 7.695, 11.416], [-4.627, 4.547, 11.46], [-1.52, 1.347, 11.446], [1.478, 4.603, 11.498], [1.239, 2.99, 12.58], [-4.395, 3.033, 12.591], [1.4, 6.08, 12.671], [-0.853, 3.138, 12.919], [-2.862, 5.108, 13.907], [-0.168, 7.74, 13.855], [0.133, 0.593, 13.927], [1.068, 4.486, 14.226], [-1.274, 3.065, 15.441], [-2.766, 7.472, 15.699], [-4.633, 4.843, 16.073], [-0.199, 6.064, 16.09], [0.831, 3.892, 17.536], [-2.305, 5.232, 17.482], [-0.815, 0.736, 17.253], [-3.745, 2.398, 17.244], [-0.1, 6.234, 19.105], [-2.871, 7.738, 18.918], [-1.463, 2.976, 19.159], [-4.757, 4.542, 19.11], [0.831, 3.819, 20.75], [-2.301, 5.388, 20.75], [-0.857, 0.668, 20.726], [-3.821, 2.315, 20.722], [0.054, 5.902, 22.58], [-3.077, 7.759, 22.382], [-1.398, 3.081, 22.343], [-4.78, 4.548, 22.314], [0.9, 3.711, 24.24], [-2.445, 5.31, 23.989], [-0.768, 0.762, 24.218], [-3.767, 2.214, 23.934]]}, "structure_relaxed_in_r2scan": {"lattice_angstrom": [[3.079, 6.157, 0.0], [-6.157, 3.079, 0.0], [3.108, 1.372, 38.017]], "species": ["Au", "Au", "Au", "Au", "Sc", "Sc", "Sc", "Sc", "Si", "C", "C", "C", "Si", "Si", "Si", "Si", "Si", "C", "C", "C", "C", "C", "Si", "Si", "Si", "Si", "Si", "C", "C", "C", "C", "C", "Si", "Si", "Si", "Si", "Si", "C", "C", "C", "C", "C", "Si", "Si", "Si", "Si", "Si", "C", "C", "C", "C", "C", "Si", "Si", "Si", "Si", "Si", "C", "C", "C", "C", "C", "Si", "Si", "Si", "Si", "Si", "C", "C", "C", "C", "C", "Si", "Si", "Si", "Si", "Si", "C", "C", "C", "C", "C", "Si", "Si", "Si", "Si", "Si", "C", "C", "C", "C", "C", "Si", "Si", "Si", "Si", "Si", "C", "C", "C", "C", "C", "Si", "Si", "Si", "Si", "Si", "C", "C", "C", "Si", "Sc", "Sc", "Sc", "Sc", "Au", "Au", "Au", "Au", "Sc", "Sc", "Sc", "Sc", "Au", "Au", "Au", "Au", "Sc", "Sc", "Sc", "Sc", "Au", "Au", "Au", "Au", "Sc", "Sc", "Sc", "Sc"], "cartesian_positions_angstrom": [[-1.656, 8.008, -12.765], [0.279, 3.167, -12.789], [-3.36, 4.376, -12.421], [1.556, 5.865, -12.074], [-3.196, 6.624, -10.975], [-1.016, 4.462, -10.7], [-3.037, 1.678, -10.603], [0.478, 1.316, -10.727], [1.605, 5.461, -9.627], [-1.6, 6.285, -9.386], [-1.604, 2.866, -9.314], [1.469, 3.408, -9.29], [-3.087, 6.21, -8.227], [-0.068, 3.098, -8.205], [-0.179, 6.136, -8.177], [-3.081, 3.061, -8.131], [-5.844, 3.048, -8.137], [-3.085, 4.647, -7.117], [0.034, 1.542, -7.111], [-0.01, 7.666, -7.056], [-0.059, 4.611, -7.062], [-3.038, 7.688, -7.051], [-1.526, 1.518, -6.012], [1.53, 4.63, -6.011], [-4.608, 4.637, -5.995], [-1.562, 4.619, -5.977], [-1.528, 7.68, -5.947], [-4.612, 3.089, -4.9], [1.541, 3.09, -4.909], [1.542, 6.154, -4.907], [-1.545, 3.066, -4.911], [-1.543, 6.146, -4.877], [0.0, 6.157, -3.81], [-3.079, 3.079, -3.81], [-3.079, 6.157, -3.81], [0.0, 0.0, -3.81], [0.0, 3.079, -3.81], [-3.079, 1.539, -2.721], [-3.079, 4.618, -2.721], [-3.079, 7.696, -2.721], [0.0, 1.539, -2.721], [0.0, 4.618, -2.721], [1.539, 4.618, -1.633], [-1.539, 1.539, -1.633], [-1.539, 4.618, -1.633], [-1.539, 7.696, -1.633], [-4.618, 4.618, -1.633], [1.539, 6.157, -0.544], [-1.539, 3.079, -0.544], [-1.539, 6.157, -0.544], [-4.618, 3.079, -0.544], [1.539, 3.079, -0.544], [-3.079, 6.157, 0.544], [0.0, 0.0, 0.544], [0.0, 3.079, 0.544], [0.0, 6.157, 0.544], [-3.079, 3.079, 0.544], [-3.079, 7.696, 1.633], [0.0, 1.539, 1.633], [0.0, 4.618, 1.633], [-3.079, 1.539, 1.633], [-3.079, 4.618, 1.633], [-1.539, 4.618, 2.721], [-1.539, 7.696, 2.721], [-4.618, 4.618, 2.721], [1.539, 4.618, 2.721], [-1.539, 1.539, 2.721], [-1.539, 6.157, 3.81], [-4.618, 3.079, 3.81], [1.539, 3.079, 3.81], [1.539, 6.157, 3.81], [-1.539, 3.079, 3.81], [0.001, 3.078, 4.9], [0.001, 6.157, 4.9], [-3.079, 3.079, 4.902], [-3.077, 6.155, 4.902], [0.0, -0.0, 4.901], [-3.075, 7.694, 5.991], [-3.075, 1.539, 5.992], [-0.002, 4.617, 5.991], [0.006, 1.541, 5.994], [-3.08, 4.616, 5.999], [1.538, 4.611, 7.074], [-1.533, 1.543, 7.079], [-1.534, 7.698, 7.082], [-1.539, 4.619, 7.087], [-4.618, 4.614, 7.095], [1.553, 6.15, 8.147], [-1.546, 6.164, 8.175], [-1.534, 3.081, 8.184], [1.528, 3.08, 8.186], [-4.604, 3.069, 8.19], [0.022, 6.167, 9.222], [-3.08, 9.21, 9.255], [-3.096, 6.167, 9.272], [-0.011, 3.069, 9.29], [-3.054, 3.088, 9.291], [0.01, 4.659, 10.332], [0.008, 1.48, 10.344], [0.036, 7.682, 10.336], [-3.08, 4.65, 10.387], [-3.105, 7.688, 10.396], [-1.509, 4.932, 11.416], [-1.517, 7.688, 11.411], [-4.632, 4.548, 11.484], [-1.516, 1.358, 11.464], [1.489, 4.609, 11.509], [1.216, 3.006, 12.571], [-4.398, 3.009, 12.594], [1.418, 6.093, 12.675], [-0.839, 3.15, 12.917], [-2.844, 5.096, 14.016], [-0.135, 7.751, 13.896], [0.175, 0.535, 13.984], [1.094, 4.486, 14.258], [-1.231, 3.083, 15.374], [-2.801, 7.421, 15.716], [-4.662, 4.881, 16.083], [-0.284, 6.035, 16.061], [0.832, 3.943, 17.515], [-2.358, 5.2, 17.517], [-0.86, 0.757, 17.208], [-3.786, 2.421, 17.209], [-0.196, 6.282, 19.08], [-2.869, 7.766, 18.863], [-1.4, 2.918, 19.064], [-4.854, 4.594, 19.092], [0.843, 3.832, 20.684], [-2.302, 5.421, 20.689], [-0.938, 0.677, 20.657], [-3.811, 2.429, 20.6], [0.048, 5.828, 22.564], [-2.978, 7.797, 22.182], [-1.403, 3.142, 22.216], [-4.902, 4.557, 22.206], [0.913, 3.67, 24.124], [-2.511, 5.284, 23.824], [-0.77, 0.75, 24.114], [-3.737, 2.19, 23.774]]}}], "notes_on_the_results": {"notes": ["the search could add or remove atoms at the chemical potentials given, as if from a reservoir, and the interface energy includes what that gained; had the two crystals been their only source, with pure elements left over, the same cells would give 2.22 J/m², or less if those elements reacted in turn"]}, "run_times": ["structure search with the learned potential PET-MAD (139 atoms): 644 s on 16 vCPUs (AMD EPYC).", "r²SCAN relaxation in our DFT code (139 atoms): 132 s on 16 vCPUs (Intel Xeon).", "r²SCAN single point in our DFT code (139 atoms): 229 s on 16 vCPUs (AMD EPYC)."]}